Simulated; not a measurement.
{"series": "O as an interstitial at the grain boundaries of TiN (rock salt)", "what_changes": "the boundary", "about": "These values are gathered from the members' own records, and the series may have further members that aren't given here. A pair of members is compared in the methods that have both. The methods disagree on it if two put it in opposite orders, each by more than any stated margin, and it's otherwise too close to tell if one is within that margin. Signs are counted likewise. A percentage is null where the mean size is within the margin. Agreement between methods doesn't show that they're right.", "quantities": [{"quantity": "segregation energy, in eV: the guest's lowest form at the boundary less its lowest in the bulk, so negative where it's bound", "methods_and_checks": ["r²SCAN relaxations, from a learned potential's search, with the other methods as single points on those structures, scaled to their own lattices. They're at 0 K, with one guest in a small periodic cell. A guest is kept to its named sort of site, in the bulk too, though it may prefer another. In our tests on 6 cases in conducting compounds, twice the area moved the lowest segregation energy by 0.03 eV on average (3% of the mean size, and at most 0.05 eV), and the change in the work of separation by 0.02 eV on average (2% of the mean size, and at most 0.03 eV). Harder searches on other potentials found a form over 0.05 eV lower, in the bulk or at the boundary, in 1 of 20 random cases, and on the faces in 1 of 20. The wider cells were of NiAl, RuAl and TiN, the searches were in those, ZrN and TaN, and neither had a silicide or an antisite. An added guest in a conducting compound has many forms. Too few measurements could be compared to pass or fail our segregation energies in conducting compounds. Against the only one, a loosely measured free energy in NiAl, r²SCAN bound the guest too strongly, by 438% of the measured size."], "members": [{"member": "Σ5 (210)[001] symmetric tilt boundary", "r²SCAN": -5.43, "PBEsol": -5.21, "RPBE": -5.0}, {"member": "Σ5 (310)[001] symmetric tilt boundary", "r²SCAN": -4.82, "PBEsol": -4.6, "RPBE": -4.42}, {"member": "Σ3 (112)[1-10] symmetric tilt boundary", "r²SCAN": -5.61, "PBEsol": -5.42, "RPBE": -5.16}], "agreement": {"margin": 0.05, "all methods": {"on_each_member's_sign": {"agree": 3, "disagree": 0}, "on_each_pair's_order": {"agree": 3, "disagree": 0}}, "PBEsol against r²SCAN": {"on_each_member's_sign": {"agree": 3, "disagree": 0}, "on_each_pair's_order": {"agree": 3, "disagree": 0}, "mean_difference": 0.21, "mean_absolute_difference_as_percent_of_the_mean_size": 4.0, "mean_absolute_difference_in_changes_between_members_as_percent_of_their_mean_size": 3.8}, "RPBE against r²SCAN": {"on_each_member's_sign": {"agree": 3, "disagree": 0}, "on_each_pair's_order": {"agree": 3, "disagree": 0}, "mean_difference": 0.427, "mean_absolute_difference_as_percent_of_the_mean_size": 8.1, "mean_absolute_difference_in_changes_between_members_as_percent_of_their_mean_size": 6.3}}}, {"quantity": "change in the ideal work of separation, in eV for each guest, when the boundary is parted into two free faces, with the guest in its lowest form on or just under either face", "methods_and_checks": ["r²SCAN relaxations, from a learned potential's search, with the other methods as single points on those structures, scaled to their own lattices. They're at 0 K, with one guest in a small periodic cell. A guest is kept to its named sort of site, in the bulk too, though it may prefer another. In our tests on 6 cases in conducting compounds, twice the area moved the lowest segregation energy by 0.03 eV on average (3% of the mean size, and at most 0.05 eV), and the change in the work of separation by 0.02 eV on average (2% of the mean size, and at most 0.03 eV). Harder searches on other potentials found a form over 0.05 eV lower, in the bulk or at the boundary, in 1 of 20 random cases, and on the faces in 1 of 20. The wider cells were of NiAl, RuAl and TiN, the searches were in those, ZrN and TaN, and neither had a silicide or an antisite. An added guest in a conducting compound has many forms. Too few measurements could be compared to pass or fail our changes to cohesion in conducting compounds. r²SCAN had the right sign for 0 of 2 guests that mechanical tests find to strengthen NiAl's boundaries, or for 2 of 2 with the guest left where the cut finds it. No other compound was checked."], "members": [{"member": "Σ5 (210)[001] symmetric tilt boundary", "r²SCAN": -1.09, "PBEsol": -1.09, "RPBE": -1.19}, {"member": "Σ5 (310)[001] symmetric tilt boundary", "r²SCAN": -1.63, "PBEsol": -1.64, "RPBE": -1.71}, {"member": "Σ3 (112)[1-10] symmetric tilt boundary", "r²SCAN": -1.94, "PBEsol": -2.0, "RPBE": -1.96}], "agreement": {"margin": 0.05, "all methods": {"on_each_member's_sign": {"agree": 3, "disagree": 0}, "on_each_pair's_order": {"agree": 3, "disagree": 0}}, "PBEsol against r²SCAN": {"on_each_member's_sign": {"agree": 3, "disagree": 0}, "on_each_pair's_order": {"agree": 3, "disagree": 0}, "mean_difference": -0.0233, "mean_absolute_difference_as_percent_of_the_mean_size": 1.5, "mean_absolute_difference_in_changes_between_members_as_percent_of_their_mean_size": 7.1}, "RPBE against r²SCAN": {"on_each_member's_sign": {"agree": 3, "disagree": 0}, "on_each_pair's_order": {"agree": 3, "disagree": 0}, "mean_difference": -0.0667, "mean_absolute_difference_as_percent_of_the_mean_size": 4.3, "mean_absolute_difference_in_changes_between_members_as_percent_of_their_mean_size": 9.4}}}]}